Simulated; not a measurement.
{"formula": "La5YAg4", "space_group": "P4/mmm", "property": "plasma frequency and Fermi velocity", "method": {"name": "r²SCAN", "program": "The DFT code and BoltzTraP2 26.3.1", "known_error": "In our tests on 28 metals, its plasma frequencies missed the measured ones by 13% in the median and were mostly too high, most of all in the magnets Fe and FeSn, at 1.7 and 2.6 times the measured."}, "notes": ["BoltzTraP2 interpolated the bands from 497 irreducible k-points. The sums over the Fermi surface are at 300 K, without spin–orbit coupling. The plasma frequency is Drude's, unscreened. All electrons are taken to have one mean free path λ, which isn't calculated. Correlations that make electrons heavier are left out.", "These are the figures of the magnetic order that is given, and can change much with that order.", "The remaining notes are on the crystal's structure and ground state.", "r²SCAN can give a metal moments that are too large, or that the real one lacks, and can choose the wrong order."], "structure": {"cell": {"a": 3.817, "c": 20.246}, "sites": [["La", "1a", 0, 0, 0], ["La", "2g", 0, 0, 0.1881], ["La", "2g", 0, 0, 0.3763], ["Y", "1d", 0.5, 0.5, 0.5], ["Ag", "2h", 0.5, 0.5, 0.0935], ["Ag", "2h", 0.5, 0.5, 0.2848]], "relaxed_in": "r²SCAN", "starting_structure": "a calculated one from the Alexandria database"}, "values": {"plasma_frequency_eV": 3.26, "rms_fermi_velocity_1e5_m_per_s": 3.57, "resistivity_times_mean_free_path_1e-16_ohm_m2": 18.8, "lowest_plasma_frequency_eV": 1.32, "highest_plasma_frequency_eV": 3.88, "resistivity_times_mean_free_path_along_best_axis_1e-16_ohm_m2": 13.6, "resistivity_times_mean_free_path_along_worst_axis_1e-16_ohm_m2": 78.9}, "ground_state": {"method": "r²SCAN", "program": "dft", "energy_above_hull_meV_per_atom": 27, "magnetic_order": "antiferromagnetic"}, "notes_on_the_results": {"notes": ["The plasma frequency is 3.88 eV in the ab plane and 1.32 along c, with a root mean square of 3.26. On their own k-mesh, these sums have 0.94 states per eV and atom at the Fermi level.", "The resistivity times λ is 13.6 × 10⁻¹⁶ Ω m² in the ab plane and 78.9 along c, with a harmonic mean of 18.8."]}, "run_times": {"this_property": ["r²SCAN single point with band energies, 7 runs (10 atoms, 324 k-points, spin-polarised): from 47 s (bands at 44 k-points) to 2.4 min (bands at 497 k-points) on 16 vCPUs (AMD EPYC), summing to 12 min.", "BoltzTraP2, band interpolation and Boltzmann transport, 4 runs (10 atoms, 16 bands): from 5 s (84 irreducible k-points) to 7 s (497 irreducible k-points) on 4 vCPUs (Intel Xeon), summing to 23 s.", "Together these used 3.1 vCPU-hours."]}}